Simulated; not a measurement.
{"formula": "Y4PdAl", "space_group": "F-43m", "property": "optical response and colour of a metal", "method": {"name": "r²SCAN", "program": "dft", "known_error": "In our tests on 21 metals, its reflectance near 633 nm missed the measured one by 4 percentage points in the median, but by 19 to 28 in copper, TiN and AuAl₂, and in an earlier test by 38 in VN."}, "notes": ["The spectrum is that of independent particles, without local fields or spin–orbit coupling. The free electrons' damping isn't calculated, but taken as 0.1 eV. The transitions between bands are smeared by 0.1 eV, and their lifetimes, which would smooth peaks and dips, are left out.", "A reflectance is a flat surface's at normal incidence, and the colour is that of its mirror reflection in daylight. They and ε are means over polarisations. The film is free-standing and has that mean ε, and the sunlight is AM1.5G. The sphere is far smaller than the wavelength, and a value for a range is a mean over photon energy.", "The lowest plasmon is taken as the first energy at which ε₁ rises through zero with an ε₂ under 2, or under 5 if that zero is sharp. The strongest peak of energy loss can lie far higher. Over 8 eV ε₁ often grazes zero, so the plasmon can be many eV wide, and another zero could have counted. Its energy hasn't been tested against measurement."], "values": {"unscreened_plasma_energy_of_free_electrons_eV": 1.58, "lowest_plasmon_eV": 12.46, "interband_onset_eV": null, "reflectance_percent": {"450 nm": 55, "550 nm": 54, "633 nm": 56, "650 nm": 56}, "permittivity_at_633_nm": {"ε1": -2.7, "ε2": 19}, "interband_ε2": {"0.5 eV": 63, "0.75 eV": 33, "1 eV": 34, "1.25 eV": 30, "1.5 eV": 24, "2 eV": 18, "3 eV": 9.4, "5 eV": 7.2}, "plasmonic_quality_−ε1/ε2_at_633_nm": 0.15, "colour_CIELAB": {"L*": 79, "a*": 0, "b*": -1, "C*": 1}, "sunlight_absorbed_by_an_opaque_piece_percent": 43, "daylight_through_a_10_nm_film_percent": 26, "absorption_of_a_small_sphere_in_water_um2_per_um3": {"400 to 700 nm": 19, "700 to 1350 nm": 5.6}, "mean_interband_ε2_from_800_to_2500_nm": 34}, "structure": {"cell": {"a": 13.625}, "sites": [["Y", "16e", 0.1054, 0.1054, 0.1054], ["Y", "24f", 0.3149, 0, 0], ["Y", "24g", 0.5576, 0.25, 0.25], ["Pd", "16e", 0.8946, 0.8946, 0.8946], ["Al", "16e", 0.3282, 0.3282, 0.3282]], "relaxed_in": "r²SCAN", "starting_structure": "a guess, made by putting other elements into another crystal's structure, and relaxing or resizing it with learned potentials"}, "ground_state": {"method": "r²SCAN", "program": "dft", "energy_above_hull_meV_per_atom": 0, "magnetic_order": "none"}, "notes_on_the_results": {"notes": ["The mean ε₁ first rises through zero at 0.80 eV, but with an ε₂ of 32 that is too damped to count as a plasmon. The lowest zero that is sharp, or has little loss, is the plasmon at 12.46 eV.", "The mean ε₂ of the transitions between bands is already over 1 at 0.3 eV, the lowest energy that is looked at, so no onset is given. A clear window, in which it stays under 1 just above the plasmon, is looked for only where the plasmon lies under 5 eV.", "The absorption of a small sphere of it in water has no strong, clear peak between 0.5 and 5 eV, but rises to 69 μm² per μm³ by 5 eV. The sphere's plasmon needs ε₁ near −3.5 and a small ε₂."]}, "run_times": {"this_property": ["r²SCAN single point with independent-particle optics (24 atoms, 5×5×5 k-mesh, 404 bands, k·p interpolation between the k-points): 4.1 min on 4 vCPUs (AMD EPYC)."]}}